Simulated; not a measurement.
{"defect": "a vacancy of Si", "passivant": "2 H", "place": "2.7 Å into the Si from interface 1, Si(001) under SiO₂", "stack": "SiO₂ on Si(001) (model 2)", "series": ["H at one Si vacancy (at Si114, a vacancy of Si) in a stack of SiO₂ on Si(001) (model 2), by the number of passivating atoms"], "model": "The clean cell has 257 atoms and is 12.2 × 12.2 Å in the plane. It repeats 18 Å of Si and 12 Å of amorphous SiO₂, with no vacuum. In the plane the Si has r²SCAN's lattice constant (a = 5.444 Å). The film is one small, fully bonded network of about 2.2 g/cm³, which stands in for the glass. The channel's atoms with one, two and three bonds to O number 5, 4 and 3 at interface 1, and 3, 4 and 5 at interface 2. The cell is one of 48 networks that were annealed by switching bonds under a model of springs, with six H atoms on chosen sorts of site. The learned potential PET-MAD relaxed the lowest, and r²SCAN chose among eight for a low energy, a clean gap, a small field in the channel and a usual density. The cell was aged until 47 anneals and pushes with PET-MAD proposed nothing that r²SCAN put 0.01 eV lower. r²SCAN then relaxed its atoms and its period. A real interface has many local structures, and this is only one.", "method": "Plane-wave PAW DFT in our DFT code, with waves that fade out about a cutoff of 510 eV and end at 561, the one k-point (¼, ¼, ¼) and 0.01 eV of Gaussian smearing. The meta-GGA r²SCAN and the screened hybrid HSE06 each relaxed all the atoms, at a fixed lattice. The learned potential PET-MAD, which knows no charge, relaxed 74 starts of the bare defect and 56 with the passivant, and proposed their forms. Rough neutral single points, and then the relaxed states' orbitals, suggested which charges could be stable with the Fermi level between about -0.3 and 1.4 eV on HSE06's scale below. No charge past ±4 was tried, nor past ±2 in a cell that differs from the clean one only by an O atom or an added H. r²SCAN relaxed the likeliest forms, and any that were built by rule, with the charge +4, +3, +2, +1, 0, −1, −2, −3 or −4 when bare and +3, +2, +1, 0, −1 or −2 with the passivant. In each charge that the bare defect or the passivated one held, it also relaxed any new form among the lowest two that another learned potential found from those forms and 32 or more distortions. For the bare and the passivated defect that search had two rounds, whose starts and forms are counted together, repeats included. The second had more and other distortions, and handed up to twice as many forms to r²SCAN. HSE06 relaxed the lowest of them, and further starts. Each charge's lowest state was then solved again with a free spin and a search for lower electronic states. A charge counts only if it stays at the defect, and its periodic images are removed by this study's own solution of Komsa and Pasquarello's model for layered dielectrics. The single points are only of the charges that HSE06 holds. So small a cell can't show a shallow level. A layer's band edges are calculated apart, in the same functional on a k-mesh, and lined up by the potential at its inner atoms. They are the bulk material's, and lack a thin layer's confinement, though a monolayer's are those of the lone sheet. A crystal's have r²SCAN's shift from spin–orbit coupling, which nothing else has, and a glass's lie in the tails of its bands. No energy has vibrations or temperature.", "known_errors": "Against 10 measured activation energies of H₂'s reaction with dangling bonds and of the H's loss, with zero-point terms, HSE06 was 0.35 eV off on average (16% of their size). That missed our marks, but beat predicting no change between like cases. The others' mean misses were: HISS 0.36 eV (17%), r²SCAN 0.39 eV (18%). At the Si and Ge of a channel, its barriers counted from H₂ in the gas were on average 0.33 eV too low (21%), and its energies to free an H atom 0.48 eV too high (18%). Some of the measured barriers count from H₂ dissolved in the oxide, which could move that first error by 0.1 eV (6%) either way. Those are all in Si, SiGe, SiC or SiO₂, and no other material's, passivant's or step's energy was checked. r²SCAN's anharmonic X–H stretches were on average 2.6% from 12 measured ones, some of them on free surfaces. That failed our check, as it did no better between like cases than predicting no change. Against 10 measured levels of dangling bonds at Si and SiC under SiO₂, HSE06 was 0.58 eV off on average (28% of the gap). That failed our check, as it did no better between like cases than predicting no change. On Si its +1/0 levels were on average 0.31 eV too low (28%), and its 0/−1 levels 0.13 eV too high (12%). On SiC those of a C adatom over a second-layer C, which may not be the measured centre, were 2.01 eV too high (62%). Against 46 measured levels of main-group defects in bulk crystals, placed in the middle of such stacks' channels, HSE06 gave a value for 43, and was 0.13 eV off on average (7% of the gap). That missed our marks, but beat predicting no change between like cases. Against 24 measured levels of transition metals placed likewise, HSE06 was 0.18 eV off on average (13% of the gap). That passed our check. Against 9 measured levels in insulators, which are less surely assigned, HSE06 gave a value for 7, and was 0.54 eV off on average (8% of the insulator's calculated gap), mostly too low. That missed our marks, but beat predicting no change between like cases. Against 36 measured valence offsets at insulators, HSE06 was 0.73 eV off on average (36% of their size), mostly too low. That missed our marks, but beat predicting no change between like cases. HSE06's isotropic hyperfine couplings were a median of 22% from 9 measured ones. That missed our marks, but beat predicting no change between like cases. This stack's HSE06 barrier for holes from Si into amorphous SiO₂, as a mean over its interfaces, is 0.73 eV (16%) under the median of 4 laboratories' measurements. This stack's HSE06 barrier for electrons from the valence edge of Si into amorphous SiO₂, as a mean over its interfaces, is 0.51 eV (12%) under the median of 2 laboratories' measurements. A 4×4 k-mesh moved r²SCAN's formation energies of seven defects by up to 0.03 eV (about 1%) in a stack on Si that is 12 Å wide, and a Si vacancy's by 0.18 eV (about 5%) in one of 11 Å. The search for forms had one round unless the method says two, and it can miss a lower one, above all in a glass. After one round, a harder search put some charge over 0.1 eV lower in r²SCAN in 18 of 70 random defects, by 0.55 eV on average (19% of those formation energies) and up to 1.3. After two, a third round did so in 8 of 50 others, by 0.47 eV on average (23% of those formation energies) and up to 1.0. A state with fewer than two unpaired electrons had our DFT code's light search for lower electronic states, and its standard one lowered none of 180 such states. In 139 defects, VASP's r²SCAN levels on the same structures differed by 0.02 eV on average (0.8% of the first layer's HSE06 gap). In 73 cases drawn at random, a wider search from another seed found a passivated form over 0.1 eV lower in r²SCAN for 21, by up to 3.44 eV (74% of its binding energy). In 69 cases, VASP's r²SCAN binding energy on the same structures differed by 0.03 eV on average (0.5%).", "notes": ["The lone interstitial: In HSE06's charge +1 it brings the new bonds Si45–H258 and Si54–H258. In HSE06's charge −1 it brings the new bond Si54–H258.", "Bare: In HSE06 these atoms have left their sites in the clean stack, by up to 4.1 Å: in charge +2, +1, 0, −1 and −2, O238. The energies and levels of such a charge include that rearrangement.", "Bare: In HSE06's charge +2 the defect's rebonding has left Si5 short of a bond, about 4 Å away and 1.5 Å into the Si from interface 1, Si(001) under SiO₂. A carrier on such an atom counts as staying at the defect, but the place given and the model of the images don't follow it there. ", "Bare: At a level outside the gap of Si, one of the two charges would in time give its carrier to those bands. It stays at the defect here, since this thin cell's gap is wider or its own atoms hold it.", "With the passivant: None of the other charges that were tried gave HSE06 a deep level in that range. This cell can't show a shallow level.", "The interstitial H that some binding energies count from isn't at the named place in every charge. In HSE06 its charge −1 lies 8.9 Å into the Si."], "conventions": "Edges, levels and orbitals count from each functional's own valence edge of Si, where that layer comes nearest to the bare defect, though a lone interstitial inside that layer counts from the edge at its own place. A built-in field makes that edge vary with depth, which moves any energy that changes the charge. A binding energy is what it takes to remove the passivant, and a reaction energy is negative where passivation gives energy off. An energy at an edge or at mid-gap has the Fermi level there in Si, and each defect in its lowest held charge. Atoms keep their numbers in the clean stack, added ones follow those, and z runs across the layers. Each near atom is at its periodic image nearest the defect, so a bond may cross the cell's edge. An IAO charge is an atom's charge in our DFT code's intrinsic atomic orbitals.", "band_edges_eV": {"HSE06": {"Si": {"valence": 0.0, "conduction": 1.13}, "amorphous SiO₂": {"valence": -3.76, "conduction": 3.71}}, "HISS": {"Si": {"valence": 0.0, "conduction": 1.41}, "amorphous SiO₂": {"valence": -4.24, "conduction": 4.31}}, "TASK": {"Si": {"valence": 0.0, "conduction": 1.0}, "amorphous SiO₂": {"valence": -3.48, "conduction": 5.02}}, "r²SCAN": {"Si": {"valence": 0.0, "conduction": 0.76}, "amorphous SiO₂": {"valence": -3.16, "conduction": 3.2}}, "G₀W₀ from HSE06, in the bulk crystal, on HSE06's scale, with no like correction to the defect's levels": {"known_error": "G₀W₀'s edges aren't shown to be better than the hybrids'. It has no vertex terms or vibrations, its gap of Si is 1.41 eV, or 26% over the 1.12 measured at room temperature, and a start from r²SCAN made seven crystals' gaps 6 to 15% narrower.", "Si": {"valence": -0.55, "conduction": 0.86}}}, "binding_energy_eV": {"against 2 free H atoms": {"with both in charge 0": {"HSE06": 6.03, "HISS": 6.32, "r²SCAN": 6.14}, "at the valence edge": {"HSE06": 5.95, "HISS": 5.92, "r²SCAN": 6.14}, "at mid-gap": {"HSE06": 6.03, "HISS": 6.32, "r²SCAN": 6.12}, "at the conduction edge": {"HSE06": 5.54, "HISS": 5.71, "r²SCAN": 5.74}}, "against 2 separate atoms of interstitial H, as found at one place 7.0 Å into the Si": {"at the valence edge, where HSE06 gives that the charge +1": {"HSE06": 3.1}}}, "effect on the gap of Si": {"bare, it has a deep level in the gap; with the passivant, it is neutral across the gap": ["HSE06", "HISS", "r²SCAN"]}, "lowest_held_charges_as_the_Fermi_level_rises_through_that_gap": {"bare": {"HISS": ["+1", "0", "−1"], "TASK": ["0", "−1"], "r²SCAN": ["0", "−1"]}, "passivated": {"HSE06": ["0"], "HISS": ["0"], "r²SCAN": ["0"]}}, "charge_transition_levels_eV": {"bare": {"+1/0": {"HSE06": 0.08, "HISS": 0.4, "TASK": -0.12, "r²SCAN": -0.05}, "0/−1": {"HSE06": 0.64, "HISS": 0.8, "r²SCAN": 0.36}, "−1/−2": {"HSE06": 1.17, "HISS": 1.51, "TASK": 1.05, "r²SCAN": 0.93}}, "passivated": "No deep level was found."}, "agreement_of_the_functionals": {"spread_of_the_binding_energy_at_mid-gap": "0.29 eV, or 5% of HSE06's binding energy", "all_give_the_reaction_with_the_elements_one_sign": true, "all_give_one_effect_on_the_gap": true}, "bare_at_mid-gap_in_HSE06": [{"charge": "0", "net_spin_moment_mu_B": 0, "atoms": [{"atom": "Si102", "bonds_angstrom": {"Si91": 2.331, "Si111": 2.359, "Si94": 2.459, "Si128": 2.512}, "bond_angles_degrees": [89.2, 97.8, 104.4, 104.7, 114.0, 145.8], "iao_charge": 0.01, "iao_charge_in_the_clean_stack": -0.01}, {"atom": "Si104", "bonds_angstrom": {"Si95": 2.313, "Si113": 2.382, "Si93": 2.491}, "bond_angles_degrees": [100.4, 102.0, 109.9], "iao_charge": -0.02, "iao_charge_in_the_clean_stack": 0.0}, {"atom": "Si128", "bonds_angstrom": {"Si119": 2.395, "Si131": 2.397, "Si5": 2.399, "Si102": 2.512}, "bond_angles_degrees": [83.7, 95.4, 102.3, 110.3, 119.9, 140.9], "iao_charge_in_the_clean_stack": 0.49}, {"atom": "Si168", "bonds_angstrom": {"Si122": 2.325, "Si115": 2.394, "Si127": 2.543}, "bond_angles_degrees": [103.6, 108.8, 110.6], "iao_charge": -0.21, "iao_charge_in_the_clean_stack": -0.21}, {"atom": "Si5", "bonds_angstrom": {"O226": 1.632, "O238": 1.632, "Si111": 2.362, "Si128": 2.399}, "bond_angles_degrees": [91.8, 98.0, 113.7, 115.5, 116.3, 123.1], "iao_charge": 1.07, "iao_charge_in_the_clean_stack": 1.03}, {"atom": "Si120", "bonds_angstrom": {"O238": 1.623, "O256": 1.658, "Si109": 2.342, "Si107": 2.355}, "bond_angles_degrees": [102.4, 107.7, 107.9, 111.7, 112.1, 114.2], "iao_charge": 1.05, "iao_charge_in_the_clean_stack": 0.48}, {"atom": "O238", "bonds_angstrom": {"Si120": 1.623, "Si5": 1.632}, "bond_angles_degrees": [143.7], "iao_charge": -0.89, "iao_charge_in_the_clean_stack": -0.89}], "distances_across_the_defect_angstrom": {"Si102–Si128": 2.51, "Si104–Si168": 3.07, "Si102–Si168": 3.27, "Si128–Si168": 3.48, "Si104–Si128": 3.59, "Si102–Si104": 3.64}, "new_bonds_angstrom": {"Si5–Si128": 2.4, "Si102–Si128": 2.51, "Si120–O238": 1.62}, "broken_bonds_angstrom": {"Si5–Si120": 3.09, "Si128–O238": 3.4}, "largest_move_of_a_host_atom_angstrom": {"within 5 Å": 0.78, "beyond": 2.41}, "localised_orbitals": [{"eV": 0.89, "spin": "both", "filling": 0.0, "share_on_the_near_atoms": 0.67, "largest_shares": {"Si168": 0.19, "Si104": 0.19, "Si93": 0.06, "Si115": 0.05}}], "included_correction_for_periodic_images_eV": 0.0}], "passivated_in_HSE06": [{"charge": "0", "net_spin_moment_mu_B": 0, "atoms": [{"atom": "H258", "bonds_angstrom": {"Si104": 1.499}, "iao_charge": -0.11}, {"atom": "H259", "bonds_angstrom": {"Si168": 1.499}, "iao_charge": -0.09}, {"atom": "Si102", "bonds_angstrom": {"Si91": 2.343, "Si111": 2.373, "Si94": 2.458, "Si128": 2.535}, "bond_angles_degrees": [94.6, 95.6, 104.3, 105.7, 112.9, 142.9], "iao_charge": -0.02, "iao_charge_in_the_clean_stack": -0.01}, {"atom": "Si104", "bonds_angstrom": {"H258": 1.499, "Si113": 2.327, "Si95": 2.329, "Si93": 2.343}, "bond_angles_degrees": [101.6, 105.8, 109.0, 111.0, 112.4, 116.2], "iao_charge": 0.1, "iao_charge_in_the_clean_stack": 0.0}, {"atom": "Si128", "bonds_angstrom": {"O238": 1.654, "Si119": 2.378, "Si131": 2.384, "Si102": 2.535}, "bond_angles_degrees": [95.1, 97.9, 98.8, 99.7, 111.2, 143.2], "iao_charge": 0.46, "iao_charge_in_the_clean_stack": 0.49}, {"atom": "Si168", "bonds_angstrom": {"H259": 1.499, "Si122": 2.318, "Si115": 2.361, "Si127": 2.411}, "bond_angles_degrees": [86.2, 101.2, 107.0, 112.1, 116.8, 124.3], "iao_charge": -0.12, "iao_charge_in_the_clean_stack": -0.21}], "distances_across_the_defect_angstrom": {"Si102–Si128": 2.54, "Si104–Si128": 3.61, "Si102–Si168": 3.65, "Si128–Si168": 3.92, "Si102–Si104": 3.94, "Si104–Si168": 4.43}, "new_bonds_angstrom": {"Si102–Si128": 2.54}, "largest_move_of_a_host_atom_angstrom": {"within 5 Å": 0.69, "beyond": 0.72}, "included_correction_for_periodic_images_eV": 0.0, "near_atoms_angstrom": {"H258": [-0.39, -0.87, -0.26], "H259": [0.86, 0.7, 0.19], "Si104": [0.06, -1.95, -1.19], "Si128": [-2.21, 0.01, 0.82], "Si102": [-1.4, 1.7, -0.89], "Si168": [1.41, 1.38, 1.41], "Si122": [1.34, -0.35, 2.95], "Si131": [-1.47, -1.52, 2.49], "Si95": [1.88, -1.17, -2.42], "Si94": [0.55, 2.34, -2.25], "O221": [-0.07, -1.09, 3.22], "O255": [2.35, -1.43, 2.3], "O238": [-3.06, 1.05, 1.78], "Si113": [0.72, -3.61, 0.3], "Si115": [3.46, 1.44, 0.24], "Si127": [0.24, 3.47, 1.65], "Si106": [3.71, -0.54, -1.06], "Si93": [-1.78, -2.44, -2.55], "Si111": [-1.89, 3.58, 0.46], "Si105": [2.5, 3.1, -1.1], "Si91": [-3.08, 1.24, -2.47], "Si123": [-1.22, -3.74, 1.61], "Si119": [-4.13, -1.16, 0.04]}}], "hydrogen's_vibrations_in_r²SCAN": {"charge": "0", "stretches_with_only_that_bond's_atoms_moving_per_cm": [{"bond": "Si168–H259", "length_angstrom": 1.497, "with_H": {"harmonic": 2137, "anharmonic_fundamental": 2065}, "with_D": {"harmonic": 1537, "anharmonic_fundamental": 1500}}], "harmonic_modes_of_its_H_with_all_other_atoms_held_per_cm": [594, 599, 625, 659, 2045, 2106], "their_zero_point_energy_eV": {"H": 0.411, "D": 0.291}}, "higher_forms_with_the_passivant": {"charge 0": {"r²SCAN": [{"net_spin_moment_mu_B": 0, "new_bonds_angstrom": {"Si102–H258": 1.48}}, {"eV_higher": 0.75, "net_spin_moment_mu_B": 0, "new_bonds_angstrom": {"Si104–H259": 1.48, "Si128–H258": 1.49}}]}}, "charges_tried_and_not_held_with_the_passivant": {"r²SCAN": {"+3": "a hole lay in the stack's own filled states, wholly or in part"}}, "run_times": ["r²SCAN relaxation in our DFT code, 29 runs (257 to 258 atoms): 65 to 490 s each on 16 vCPUs (AMD EPYC).", "search of the defect's forms with the learned potential PET-MAD, 6 runs (256 to 258 atoms): 248 to 525 s each on 16 vCPUs (AMD EPYC, Intel Xeon).", "r²SCAN single point with a search for lower states in our DFT code, 4 runs (257 to 258 atoms): 109 to 141 s each on 16 vCPUs (AMD EPYC).", "r²SCAN rough single points on the proposed forms in our DFT code, 11 runs (256 to 258 atoms): 31 to 150 s each on 16 vCPUs (AMD EPYC, AMD EPYC 9755).", "r²SCAN relaxation in our DFT code, 120 runs (256 to 258 atoms): 11 to 33 s each on one H100.", "relaxations with a learned potential, and not DFT, 22 runs (256 to 258 atoms): 5 to 15 s each on one shared H100.", "r²SCAN single point with a search for lower states in our DFT code, 16 runs (256 to 258 atoms): 11 to 34 s each on one H100.", "HSE06 relaxation in our DFT code, 4 runs (257 to 258 atoms): 16 to 23 s each on one H200.", "HSE06 single point with a search for lower states in our DFT code, 4 runs (257 to 258 atoms): 32 to 42 s each on one H200.", "HSE06 relaxation in our DFT code, 10 runs (256 to 258 atoms): 15 to 29 s each on one H100.", "HSE06 single point with a search for lower states in our DFT code, 6 runs (256 to 258 atoms): 34 to 41 s each on one H100.", "HISS single point with a search for lower states in our DFT code, 6 runs (256 to 258 atoms): 48 to 58 s each on one H100.", "HISS single point with a search for lower states in our DFT code (257 atoms): 46 s on one H200.", "TASK single point with a search for lower states in our DFT code, 5 runs (256 atoms): 11 to 16 s each on one H100.", "TASK single point with a search for lower states in our DFT code (257 atoms): 122 s on 16 vCPUs (AMD EPYC).", "r²SCAN displacements of hydrogen in our DFT code (258 atoms): 926 s on 16 vCPUs (AMD EPYC 9755)."]}